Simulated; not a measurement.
{"formula": "AgV4Te8", "space_group": "F-43m", "property": "band gap", "method": {"name": "HSE06, without phonons or spin–orbit coupling", "program": "dft", "known_error": "In our tests HSE06 and r²SCAN disagreed on which magnets are half-metals, as on Co₂MnSi and Co₂FeSi, and we have no test of one spin's gap against measurement."}, "notes": ["HSE06 exaggerates a metal's splitting of the spins, and can make a half-metal of one that really has no such gap, or no moments.", "The calculation keeps the crystal's symmetry, so it could miss a gap that needs orbitals or charges to order, or atoms to pair.", "The remaining notes are on the crystal's structure and ground state.", "r²SCAN+rVV10 can give a metal moments that are too large, or that the real one lacks, and can choose the wrong order."], "caution": "The crystal's structure or ground state is in some doubt; see the notes after the results.", "structure": {"cell": {"a": 11.064}, "sites": [["Ag", "4a", 0, 0, 0], ["V", "16e", 0.3912, 0.3912, 0.3912], ["Te", "16e", 0.1397, 0.1397, 0.1397], ["Te", "16e", 0.6305, 0.6305, 0.6305]], "relaxed_in": "r²SCAN+rVV10", "starting_structure": "a calculated one from the Alexandria database"}, "values": {"band_gap_eV": 0.0, "gap_of_one_spin_eV": 0.81}, "ground_state": {"method": "r²SCAN+rVV10", "program": "dft", "energy_above_hull_meV_per_atom": 71, "band_gap_eV": 0.0, "band_gap_with_spin_orbit_eV": 0.0, "magnetic_order": "ferromagnetic"}, "notes_on_the_results": {"notes": ["It is a half-metal in HSE06: the majority spin has a gap of 0.81 eV, with the Fermi level about 0.3 eV above the gap's lower edge.", "In r²SCAN+rVV10 it isn't a half-metal.", "The remaining notes are on the crystal's structure and ground state.", "The V ions lie on a symmetry axis and, by a rough count from the net moment, may have their d level partly filled, and no run started from a Jahn–Teller distortion that alternates from ion to ion. So r²SCAN+rVV10 could have missed a gap that needs such a distortion, or an order of the orbitals or charges."]}, "run_times": {"this_property": ["HSE06 single point with band energies (13 atoms, 4×4×4 k-mesh, bands at 3 k-points, spin-polarised): 2.0 min on 16 vCPUs (AMD EPYC).", "HSE06 single point with band energies (13 atoms, 4×4×4 k-mesh, bands at 3 k-points, spin-polarised): 1.9 min on 32 vCPUs (Intel Xeon).", "PBEsol+U single point, 3 runs (13 atoms, 2×2×2 k-mesh, spin-polarised): 6 to 40 s each on 4 vCPUs (AMD EPYC), summing to 53 s.", "PBEsol+U search for the lowest filling of the orbitals (13 atoms, 2×2×2 k-mesh, spin-polarised, light settings): 39 s on 4 vCPUs (AMD EPYC).", "PBEsol+U single point (13 atoms, 2×2×2 k-mesh, spin-polarised): 8 s on 4 vCPUs (AMD EPYC).", "Together these used 99 vCPU-minutes."]}}